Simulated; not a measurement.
{"formula": "Na3PaF8", "space_group": "I4/mmm", "property": "elastic stiffness", "method": {"name": "r²SCAN, from the stresses under strains of about 1% with the atoms relaxed, at 0 K", "program": "dft", "known_error": "In our tests of r²SCAN on semiconductors and insulators without moments, the bulk modulus was typically 6% from the measured one (167 crystals), and the shear modulus 4%, mostly too high (57), but no tested crystal had Pa."}, "notes": ["The constants are the independent ones, in Voigt's notation, with x along a and y in the plane of a and b.", "The first three moduli are a polycrystal's, as Hill's means of Reuss's and Voigt's bounds, and they give the sound speeds and the Debye temperature. The hydrostatic bulk modulus is a single crystal's, in the limit of zero pressure. The minimum conductivity is Cahill's estimate of what vibrations alone would carry in the same solid fully disordered, at high temperature, and isn't the crystal's.", "An elastically stable crystal can still have unstable vibrations.", "The values leave out spin–orbit coupling.", "The remaining notes are on the crystal's structure and ground state.", "Few compounds of Pa have been made, so a missing competing phase is likelier than usual.", "Where empty 5f levels set the gap, that in r²SCAN can be far narrower than a hybrid functional's, and we haven't tested it against measurement.", "With spin–orbit coupling a gap in r²SCAN is usually too narrow, so it needn't be nearer the real one than the gap without."], "structure": {"cell": {"a": 5.423, "c": 10.817}, "sites": [["Na", "2a", 0, 0, 0], ["Na", "4d", 0, 0.5, 0.25], ["Pa", "2b", 0, 0, 0.5], ["F", "16m", 0.2351, 0.2351, 0.3822]], "relaxed_in": "r²SCAN", "starting_structure": "a measured one from the Crystallography Open Database"}, "values": {"bulk_modulus_GPa": 48.8, "shear_modulus_GPa": 24.5, "young_modulus_GPa": 62.9, "poisson_ratio": 0.29, "elastically_stable": true, "elastic_constants_GPa": {"C11": 101, "C12": 22.9, "C13": 22.1, "C33": 104, "C44": 17.7, "C66": 17.1}, "density_g_per_cm3": 4.72, "hydrostatic_bulk_modulus_GPa": 48.8, "bulk_modulus_bounds_GPa": [48.8, 48.8], "shear_modulus_bounds_GPa": [22.5, 26.4], "universal_anisotropy_index": 0.86, "bulk_over_shear_modulus": 2.0, "young_moduli_along_x_y_z_GPa": [92.8, 92.8, 95.6], "linear_compressibilities_along_x_y_z_per_TPa": [6.87, 6.87, 6.73], "longitudinal_sound_speed_km_per_s": 4.15, "transverse_sound_speed_km_per_s": 2.28, "mean_sound_speed_km_per_s": 2.54, "debye_temperature_K": 319, "minimum_lattice_thermal_conductivity_W_per_m_K": 0.87}, "ground_state": {"method": "r²SCAN", "program": "dft", "energy_above_hull_meV_per_atom": 0, "magnetic_order": "none"}, "run_times": {"this_property": ["r²SCAN relaxation in a fixed cell for the elastic constants, 4 runs (12 atoms, 147 k-points): from 15 s to 18 s (both of those: 5 steps) on 16 vCPUs (AMD EPYC), summing to 67 s.", "r²SCAN relaxation in a fixed cell for the elastic constants (12 atoms, 147 k-points, 1 step): 10 s on 4 vCPUs (AMD EPYC).", "Together these used 19 vCPU-minutes."]}}